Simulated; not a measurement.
{"formula": "Sr6CaSn(BO3)6", "space_group": "R-3", "property": "lattice thermal conductivity", "of": {"temperature_K": 300}, "method": {"name": "the phonons' Boltzmann equation with three-phonon, four-phonon and isotope scattering, and wave-like tunnelling between branches, on forces from r²SCAN", "program": "The DFT code, phono3py 4.13 and FourPhonon 1.3, with our own scripts for the force constants", "known_error": "In our test of r²SCAN near 300 K on 44 crystals that are bonded in three dimensions, it lay typically 13% above single crystals' measured values and 50% above polycrystals', and one in ten was off by a factor of 2."}, "notes": ["Sr and Ca are ordered here on sites with like surroundings, over which a real sample may mix them at random. The conductivity is the ordered model's. Scattering by disorder is left out, so the disordered alloy's may be several times lower, above all where it mixes unlike masses.", "The conductivity is a mean over directions, for the perfect lattice as it is at 0 K, whether or not that survives to this temperature.", "The force constants were fitted to the forces in 48 randomly displaced supercells, with Born charges found by perturbation theory with r²SCAN.", "The strongest bonds set the cubic forces' share, which says little of a loosely held atom.", "The carriers' medians are weighted by the heat that each mode carries, and that of the free path needn't be the product of the other two. These medians follow whichever modes still carry the heat, so more scattering can raise them.", "Branches are counted from the lowest at each wavevector.", "The phonons' mesh has 135 wavevectors, and a listed mode's share of the heat is that of all its equivalent wavevectors together. The modes nearest Γ also stand for the longer waves that the mesh misses, so their shares, and those of the lowest frequencies, depend on the mesh.", "Tunnelling between branches is in the conductivity, and is left out of the shares of the heat and of the medians.", "The grains' walls are taken to scatter every phonon. The values by axis within one grain have the bulk crystal's tunnelling.", "An element's sites are numbered in the order in which the structure lists them.", "Wavevectors q are in the reciprocal axes of the conventional cell.", "The values leave out spin–orbit coupling.", "The remaining notes are on the crystal's structure and ground state.", "The gap in r²SCAN is typically 20 to 30% too narrow, by our tests."], "values": {"conductivity_W_per_m_K": 1.7, "conductivity_by_axis_W_per_m_K": {"a": 1.6, "b": 1.6, "c": 1.9}, "isotopically_pure_conductivity_W_per_m_K": 1.7, "conductivity_in_100_nm_grains_W_per_m_K": 1.4, "conductivity_by_axis_within_one_100_nm_grain_W_per_m_K": {"a": 1.3, "b": 1.3, "c": 1.6}, "frequency_below_which_heat_is_carried_in_100_nm_grains_cm-1": {"50%": 53, "90%": 194}, "percent_of_heat_by_the_lowest_three_branches_in_100_nm_grains": 75, "lattice_thermal_diffusivity_mm2_per_s": 0.75, "isochoric_heat_capacity_MJ_per_m3_K": 2.25, "heat_carriers": {"median_free_path_nm": 19, "median_speed_km_per_s": 2.8, "median_lifetime_ps": 4.9, "percent_of_heat_capacity_that_carries_half_the_heat": 0.54}, "frequency_below_which_heat_is_carried_cm-1": {"50%": 50, "90%": 167}, "percent_of_heat_by_frequency_cm-1": {"0 to 50": 50, "50 to 100": 32, "100 to 150": 7, "150 to 200": 3, "200 to 250": 2, "250 to 300": 2, "over 300": 3}, "percent_of_heat_by_branch": {"1": 31, "2": 31, "3": 18, "4": 0, "5": 1, "6": 0, "7 to 96": 19}, "modes_that_carry_the_most_heat": [{"branch": 3, "at": "q = (1/3, 0, 0)", "equivalent_wavevectors": 6, "frequency_cm-1": 53, "speed_km_per_s": 4.6, "lifetime_ps": 4.9, "percent_of_heat": 7.7}, {"branch": 2, "at": "q = (1/3, 0, 0)", "equivalent_wavevectors": 6, "frequency_cm-1": 36, "speed_km_per_s": 3.4, "lifetime_ps": 9.3, "percent_of_heat": 7.6}, {"branch": 2, "at": "q = (0, 1/3, 1/5)", "equivalent_wavevectors": 6, "frequency_cm-1": 39, "speed_km_per_s": 3.0, "lifetime_ps": 13, "percent_of_heat": 6.8}, {"branch": 1, "at": "q = (1/3, 0, 0)", "equivalent_wavevectors": 6, "frequency_cm-1": 29, "speed_km_per_s": 2.7, "lifetime_ps": 12, "percent_of_heat": 6.5}, {"branch": 1, "at": "q = (0, 1/3, 1/5)", "equivalent_wavevectors": 6, "frequency_cm-1": 37, "speed_km_per_s": 2.9, "lifetime_ps": 14, "percent_of_heat": 6.3}, {"branch": 3, "at": "q = (0, 0, 1/5)", "equivalent_wavevectors": 2, "frequency_cm-1": 46, "speed_km_per_s": 5.9, "lifetime_ps": 7.4, "percent_of_heat": 4.2}, {"branch": 1, "at": "q = (1/3, 0, 1/5)", "equivalent_wavevectors": 6, "frequency_cm-1": 38, "speed_km_per_s": 3.0, "lifetime_ps": 7.6, "percent_of_heat": 4.0}, {"branch": 2, "at": "q = (1/3, 0, 1/5)", "equivalent_wavevectors": 6, "frequency_cm-1": 39, "speed_km_per_s": 3.1, "lifetime_ps": 6.5, "percent_of_heat": 3.6}], "heat_capacity_weighted_anharmonic_linewidth_percent_of_frequency": 3.1, "cubic_forces_at_classical_thermal_displacements_percent_of_harmonic": 14, "four_phonon_percent_of_heat_carrying_phonons_scattering": 11, "tunnelling_percent_of_conductivity": 25}, "structure": {"cell": {"a": 12.309, "c": 9.203}, "sites": [["Sr", "18f", 0.034, 0.466, 0.3078], ["Ca", "3a", 0, 0, 0], ["Sn", "3b", 0, 0, 0.5], ["B", "18f", 0.0575, 0.1929, 0.2402], ["O", "18f", 0.0091, 0.2636, 0.188], ["O", "18f", 0.031, 0.8675, 0.1598], ["O", "18f", 0.0362, 0.1587, 0.388]], "relaxed_in": "r²SCAN", "starting_structure": "a calculated one from the Materials Cloud three-dimensional crystals database, as copied in the data set Massive Atomic Diversity"}, "ground_state": {"method": "r²SCAN", "program": "dft", "energy_above_hull_meV_per_atom": 0, "magnetic_order": "none"}, "notes_on_the_results": {"notes": ["The conductivity would be 10% higher without four-phonon scattering, and unchanged in the relaxation-time approximation.", "Our own correction for the longest sound waves, which phono3py's mesh samples poorly, gives 17% of the conductivity.", "Tunnelling isn't calculated again for the mean values without four-phonon scattering, with one isotope of each element and in grains, but is held at 0.42 W/(m K).", "By the fitted force constants, the lowest optical mode at Γ is 86 cm⁻¹, with 79% of its kinetic energy on Sr and 11% on O; and the lowest mode of the waves that double the cell, at q = (1/2, 0, 1/2), is 61 cm⁻¹, with 61% of its kinetic energy on Sr, 20% on O (11% on O3) and 15% on Sn.", "A separate calculation of its harmonic spectrum, by frozen waves, found no imaginary mode at its own wavevectors."]}, "run_times": {"this_property": ["Drawing of randomly displaced supercells: 3 s on 4 vCPUs (Intel Xeon).", "r²SCAN single point, 50 runs: from 11 s (96 atoms, 4 k-points) to 59 s (160 atoms, 2×2×2 k-mesh) on 16 vCPUs (AMD EPYC), summing to 16 min.", "r²SCAN single point, 2 runs (96 atoms, 2 k-points): 21 to 22 s each on 4 vCPUs (AMD EPYC).", "r²SCAN DFPT permittivity and Born charges with their ground state (32 atoms, 3×3×3 k-mesh, further k-points of its own for the field's response): 24 s on 16 vCPUs (AMD EPYC).", "phono3py and FourPhonon, phonon Boltzmann transport with three-phonon scattering and randomly sampled four-phonon processes, after a fit of force constants to given forces (32 atoms, 135 three-phonon q-points): 4.5 min on 16 vCPUs (AMD EPYC).", "Together these used 5.7 vCPU-hours."]}}